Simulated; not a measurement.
{"formula": "Rb3Ag2PdBr9", "space_group": "P-3m1", "property": "relaxed structure and formation energy", "method": {"name": "r²SCAN+rVV10", "program": "dft"}, "notes": ["A learned potential took the relaxation's first steps, and DFT finished it. No distortion of lower symmetry was looked for, except any that an order of spins or orbitals brings, so the crystal may be unstable against one.", "The hull is built from a list of measured and predicted phases of these elements, in the same method. Most of those were relaxed by a learned potential and then loosely by DFT, which in a few left the potential's cell as it was.", "In our tests the cohesive energies of 22 transition metals missed by 0.4 eV per atom on average, and a compound carries its elements' errors in proportion.", "The states at the Fermi level are averaged over about 0.1 eV.", "A label such as Rb1 counts that element's sites, in the structure's order.", "The formation energy is relative to bcc Rb, fcc Ag, fcc Pd (ferromagnetic in r²SCAN+rVV10, unlike the real metal; the moments lower that metal by about 10 meV per Pd atom) and solid Br₂.", "Our list of phases has no other structure of this formula, so none was compared."], "caution": "Some of these results are doubtful; see the notes after them.", "structure": {"cell": {"a": 7.494, "c": 9.128}, "sites": [["Rb", "1a", 0, 0, 0], ["Rb", "2d", "1/3", "2/3", 0.3243], ["Ag", "2d", "1/3", "2/3", 0.8285], ["Pd", "1b", 0, 0, 0.5], ["Br", "3e", 0.5, 0, 0], ["Br", "6i", 0.1609, 0.8391, 0.66]], "relaxed_in": "r²SCAN+rVV10", "before_relaxation": {"source": "a calculated one from the Alexandria database", "space_group": "P-3m1", "cell": {"a": 7.672, "c": 9.285}, "sites": [["Rb", "1a", 0, 0, 0], ["Rb", "2d", "1/3", "2/3", 0.3222], ["Ag", "2d", "1/3", "2/3", 0.8292], ["Pd", "1b", 0, 0, 0.5], ["Br", "3e", 0.5, 0, 0], ["Br", "6i", 0.1597, 0.8403, 0.6592]]}}, "values": {"formation_energy_eV_per_atom": -1.073, "energy_above_hull_meV_per_atom": 8, "cohesive_energy_eV_per_atom": 2.85, "band_gap_eV": 0.0, "states_at_fermi_level_per_eV_per_atom": 0.22, "unenhanced_sommerfeld_coefficient_mJ_per_K2_per_mol_of_atoms": 0.53, "density_g_per_cm3": 4.85, "volume_Å3_per_atom": 29.6, "magnetic_order": "none", "dimensions_of_bonding": 3, "is_polar": false, "nearest_neighbours_Å": {"Pd–Br": 2.55, "Ag–Br": 2.67, "Rb–Br": 3.67}, "neighbours": {"Rb1": "12 Br (6 at 3.74 and 6 at 3.75 Å) [RbBr₁₂ cuboctahedron]", "Rb2": "12 Br (3 at 3.67, 6 at 3.75 and 3 at 3.79 Å) [RbBr₁₂ cuboctahedron]", "Ag": "6 Br (3 at 2.67 and 3 at 2.72 Å) [AgBr₆ octahedron]", "Pd": "6 Br at 2.55 Å [PdBr₆ octahedron]", "Br1": "2 Ag at 2.67 Å (180° apart) and 4 Rb (2 at 3.67 and 2 at 3.75 Å)", "Br2": "1 Pd at 2.55 Å, 1 Ag at 2.72 Å (Pd–Br–Ag 180°) and 4 Rb (1 at 3.74, 2 at 3.75 and 1 at 3.79 Å)"}, "lowest_mixture_of_other_formulas": [{"formula": "Rb4Ag3PdBr12", "space_group": "Im-3m", "share_of_atoms": 0.667, "formation_energy_eV_per_atom": -1.081, "structure_is_from": "Alexandria"}, {"formula": "Rb2AgPdBr6", "space_group": "Fm-3m", "share_of_atoms": 0.333, "formation_energy_eV_per_atom": -1.081, "structure_is_from": "Alexandria"}], "energy_above_that_mixture_meV_per_atom": 8}, "notes_on_the_results": {"notes": ["Through its 6 Br, Ag shares corners with 3 Ag (Ag–Br–Ag 180°) and 3 Pd. Through its 6 Br, Pd shares corners with 6 Ag. That count leaves out Rb.", "The relaxed crystal is itself among the listed phases, one from Alexandria.", "No lower state came from starting with parallel or opposed spins. The first, coarse run had moments, which died in the relaxation.", "In our runs, under 1% of the halogen-rich crystals that began from a measured structure were metals without moments. So the real crystal may distort, split its valences or take moments, and have a gap, though HSE06 seldom opened one in such a metal's own structure."], "on_the_method": {"known_error": "On compounds with a large volume per atom in our tests, it missed measured formation enthalpies by 0.06 eV per atom and volumes by 1.7% on average. Its competing phases and elements may have used any of our builds. Put on one zero, their energies agreed within 0.13 meV per atom in nine of ten, but about one magnetic run in fifty ended in another state."}}, "run_times": {"relaxation_and_ground_state": ["The learned potential PET-MAD, first guess at the structure, which DFT may not use (15 atoms): 10 s on 4 vCPUs (AMD EPYC).", "r²SCAN+rVV10 single point, 2 runs (15 atoms): 17 s (4×4×4 k-mesh, light settings) and 25 s (18 k-points, spin-polarised) on 4 vCPUs (Intel Xeon).", "r²SCAN+rVV10 single point, 12 runs: from 4 s (15 atoms, 4×4×4 k-mesh, spin-polarised, light settings) to 47 s (30 atoms, 32 k-points, spin-polarised, light settings) on 16 vCPUs, summing to 2.9 min.", "r²SCAN+rVV10 relaxation, 2 runs (15 atoms, 100 k-points, spin-polarised, 5 steps): 11 to 40 s each on 16 vCPUs.", "r²SCAN+rVV10 single point with band energies (15 atoms, 135 k-points, bands at 74 k-points): 19 s on 16 vCPUs (Intel Xeon).", "Together these used 68 vCPU-minutes."]}}